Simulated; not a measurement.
{"formula": "BaCuF6", "space_group": "R-3m", "property": "orbital make-up of the electronic states", "method": {"name": "r²SCAN, with Löwdin's projections of the states", "program": "our DFT code", "known_error": "In our tests on 61 crystals, our DFT code and VASP agreed within 0.05 eV on a centre and 1 point on a share nine times in ten, but another choice of orbitals often changes a share by 10 to 60% of itself, and typically moves a centre by 0.1 eV, or by 0.3 for an early metal's d and 0.7 for a metal's p."}, "notes": ["Our DFT code projects the states on free atoms' orbitals, made orthogonal by Löwdin's method, and our own script averages over energy, so counts and shares are approximate.", "A shell's centre is the mean energy of the middle 80% of its filled states, over all its element's atoms, and its marks are the means around their 10% and 90% points. Its count includes its share of the bonds, so a formally empty shell has one too.", "What a shell has below the lowest energy that is counted, as in the 2s bands of N, O and F, is left out, so its count can be short.", "Energies are from the Fermi level, and states are counted down to −12 eV, or −17 for Ba 5p. A shell may have gaps between its marks, so its centre is a mean and needn't be a level. Weight in a distant band can pull a mark far out, and the centre too.", "Densities of states are of both spins, and are converged to about 5%, except beside narrow peaks and in dips. Those at the Fermi level are averaged over about 0.1 eV, so beside a steep edge they take in its tail.", "The rest of the states lies in shells that aren't named, such as most elements' outer s, or in no orbital, as between the atoms. Most metals' empty p shells aren't projected on, so their neighbours' counts and shares take in part of that weight.", "The empty d shell of Ba is projected on for the shares, and not for the counts.", "The d shell of Ba is wide enough to take in part of the neighbours' states, so its weight at the Fermi level can be too high.", "These states are calculated without spin–orbit coupling, which would split Ba 5p.", "The remaining notes are on the crystal's structure and ground state.", "Without a U, r²SCAN can turn an insulating oxide or halide with moments into a metal.", "r²SCAN can give a metal moments that are too large, or that the real one lacks, and can choose the wrong order."], "caution": "The crystal's structure or ground state is in some doubt; see the notes after the results.", "values": {"filled_shells": {"Ba 5p": {"electrons_per_atom": 6.0, "centre_eV": -9.7, "lower_mark_eV": -9.8, "upper_mark_eV": -9.3}, "Cu 3d": {"electrons_per_atom": 8.6, "centre_eV": -4.53, "lower_mark_eV": -6.0, "upper_mark_eV": -1.5}, "F 2p": {"electrons_per_atom": 5.6, "centre_eV": -2.54, "lower_mark_eV": -5.0, "upper_mark_eV": -1.3}}, "states_at_the_fermi_level_per_eV_per_atom": 0.36, "mean_states_per_eV_per_atom_in_ranges_from_the_fermi_level": {"−1.5 to 0 eV": 0.63, "−0.3 to 0 eV": 0.32, "0 to 0.3 eV": 0.41, "0 to 1.5 eV": 0.25}, "shares_at_the_fermi_level_percent": {"F 2p": 69, "Cu 3d": 29, "the rest": 2}, "states_at_the_fermi_level_per_eV_per_atom_of_its_element": {"Ba 5d": 0.006, "Cu 3d": 0.84, "F 2p": 0.33}}, "structure": {"cell": {"a": 5.159, "c": 14.381}, "sites": [["Ba", "3a", 0, 0, 0], ["Cu", "3b", 0, 0, 0.5], ["F", "18h", 0.1642, 0.8358, 0.426]], "relaxed_in": "r²SCAN", "starting_structure": "a calculated one from the Alexandria database"}, "ground_state": {"method": "r²SCAN", "program": "our DFT code", "energy_above_hull_meV_per_atom": 37, "magnetic_order": "ferromagnetic", "kind_of_order_is_decided_in_this_method": false}, "notes_on_the_results": {"notes": ["Within 1.5 eV of the Fermi level the density of states, per eV and atom and averaged over about 0.1 eV, is highest (2.60) at −1.45 eV. It stays above half of that from −2.53 to −1.23 eV, which reaches beyond those 1.5 eV. Unaveraged, it is under 0.002, as in a gap or a very light band, from about +0.22 to +0.82 eV.", "The remaining notes are on the crystal's structure and ground state.", "Another structure of this formula, one from Alexandria in space group R-3m too but with its atoms arranged differently, lies 26 meV per atom below the crystal.", "The magnetic order is undecided, since the lowest states are too close to rank with confidence.", "The Cu ions lie on a symmetry axis and, by a rough count from the net moment, may have their d level partly filled. Uniform strains that split it led to no clearly lower state, but no run started from a Jahn–Teller distortion that alternates from ion to ion. So r²SCAN could have missed a gap that needs such a distortion, or an order of the orbitals or charges."]}, "run_times": {"this_property": ["Our DFT code, r²SCAN single point with density of states, 2 runs (8 atoms, 8×8×8 k-mesh, 15×15×15 k-mesh for the density of states, spin-polarised): 22 to 24 s each on 16 vCPUs (AMD EPYC).", "Of these, the runs added for the analysis of the shells (methods run: r²SCAN) used 6.4 vCPU-minutes.", "Of these, the runs added for the analysis of the Fermi level (methods run: r²SCAN) used 5.9 vCPU-minutes.", "A calculation may also rest on runs that weren't added for it."]}}